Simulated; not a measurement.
{"material": "amorphous SiO₂/largely crystalline HfO₂ with an oxide layer of 75% Pb and 25% Cs", "family": "dipole layers between amorphous silica and largely crystalline hafnia", "design": {"dopant": "Cs", "codopant": "Pb", "share": 75}, "added_cations_1e14_per_cm2": {"Cs": 1.81, "Pb": 5.44}, "method": "Learned potentials made this structure. NEP89 quenched the two films, and PET-MAD relaxed them, and then, with every mass set to 25 u, melted the middle of the stack at 5000 K, held it at 3200 K for 4.5 ps, cooled it to 1400 K in 9 ps and then to 100 K, and relaxed it. r²SCAN at 500 eV (PAW, Γ point, dipole correction) then relaxed it for up to 12 steps, towards 0.12 eV/Å. Atoms tagged 0 stayed where the potentials put them, and those tagged 2 moved as one body. The undoped stacks' and crystalline oxides' values were calculated beforehand in the DFT code, with the same PAW files. A threshold shift is the vacuum step of a blank, which is the same stack with a layer of HfO₂, less this stack's.", "check_against_measurements": "This method missed its check: for six elements, differences between mean shifts were 0.32 V off, where 0.25 was allowed and predicting no change gives 0.44. That supports a large change's direction, and not its size. The other quantities are unchecked. No measured shift was compared for Cs. No measured shift was compared for Pb.", "limits": "There is no silicon channel, gate metal or fixed charge, and the layer was put at the interface by hand. The potentials have no explicit long-range electrostatics. PET-MAD's energies favour large dipoles more than r²SCAN's do, so it probably exaggerates differences between layers. The slab's free faces can set its gap. The melt's height is fixed by an assumed volume for each oxide, which the added thickness mostly repeats.", "note": "This is one small glass. Its step scatters from glass to glass by 0.6 to 1.2 V, depending on the layer, so only the mean of many is a prediction. A state's shares are as the DFT code divides it among the atoms, and another division would give other shares.", "zero_of_the_shifts": "The blank only adds HfO₂ to HfO₂, which should shift nothing, yet its vacuum step lies 0.26 ± 0.05 V from that of the stack with no layer, for an unknown cause. So the zero of these shifts is unsure by about that much, and those from the blank were mostly more negative than the measured ones.", "threshold_shift_of_all_cells_V": {"mean": -1.32, "standard_error": 0.08, "cells": 127, "mean_from_the_stack_with_no_layer": -1.052}, "r2SCAN": {"vacuum_step_hafnia_less_silica_eV": -0.308, "slab_gap_eV": 3.06, "highest_filled_state_shares": {"Si": 0.04, "O": 0.79, "Hf": 0.0, "Pb": 0.16, "Cs": 0.0}, "lowest_empty_state_shares": {"Si": 0.01, "O": 0.43, "Hf": 0.06, "Pb": 0.48, "Cs": 0.01}, "threshold_shift_V": -0.088, "largest_force_left_eV_per_angstrom": 0.11, "dopants": {"Cs": {"effective_coordination_number": 8.52, "oxygen_bond_angstrom": 3.141, "share_of_its_oxygens_on_Si": 0.44, "share_of_its_oxygens_on_Hf": 0.62}, "Pb": {"effective_coordination_number": 3.16, "oxygen_bond_angstrom": 2.351, "share_of_its_oxygens_on_Si": 0.58, "share_of_its_oxygens_on_Hf": 0.47}}, "Si_O_Si_bridges": 43, "oxygens_on_one_Si": 10, "O_O_bonds": 0}, "structure_from_the_learned_potentials": {"cell_angstrom": [10.5, 10.5, 31.0], "elements": "Si O O Si Si Si Si O O Si Si O Si O O O O O O Si O O Si O O O O Si O Si O Si O O O O O O Si O O O Si O Si O Si Si O Si O Si Si O O Si O O O O O O O Si O Si O O O O O O O O O O Hf O O O O O O Hf Hf O Hf Hf Hf Hf O Hf O O Hf Hf Hf O O O O O O Hf Hf O O O O O O O Hf O O Hf O O O O O Hf O Hf O O O O O O O Hf O Hf O Hf Hf O O O Hf O Hf Hf Pb O Pb Pb O Cs O Pb Pb O O Pb O O Cs", "tags": "111001111100101010001101100110101000101010111000011100101001101101110101111211211211111112111211211121221121112122111221211122121221121121112211111111111111111", "positions_angstrom": [[0.543, 0.676, 13.658], [6.418, 5.514, 12.012], [3.318, 8.108, 11.366], [3.596, 3.694, 6.726], [5.059, 10.08, 8.546], [6.278, 1.816, 14.341], [1.406, 5.887, 14.206], [10.373, 0.229, 15.034], [6.523, 3.039, 13.258], [1.96, 7.242, 11.457], [6.963, 6.134, 8.314], [6.933, 4.547, 8.604], [0.562, 9.792, 11.006], [4.485, 0.013, 5.336], [4.647, 1.528, 14.405], [4.47, 0.942, 7.85], [2.165, 0.642, 13.852], [0.477, 1.61, 7.993], [4.698, 9.013, 7.399], [1.615, 8.083, 7.185], [1.456, 4.294, 13.935], [10.164, 5.785, 9.462], [4.222, 6.594, 6.679], [8.625, 6.896, 12.061], [7.041, 0.466, 13.824], [10.227, 4.294, 7.336], [6.672, 10.283, 8.713], [3.494, 9.693, 11.179], [0.286, 4.306, 11.617], [5.058, 1.201, 6.333], [0.212, 2.191, 13.18], [3.952, 9.093, 5.935], [10.089, 10.388, 9.861], [4.401, 7.62, 5.399], [2.312, 8.982, 5.976], [0.42, 6.954, 7.113], [1.988, 6.797, 12.998], [8.428, 6.353, 7.611], [0.788, 4.912, 10.216], [5.656, 6.439, 7.422], [2.079, 10.38, 10.839], [4.059, 3.789, 8.274], [3.73, 0.275, 13.942], [2.018, 5.95, 10.517], [7.146, 3.218, 9.577], [4.502, 2.638, 5.882], [7.608, 0.792, 7.814], [0.862, 3.185, 7.81], [8.03, 2.126, 8.685], [8.824, 6.383, 13.623], [2.53, 2.846, 11.886], [7.336, 4.188, 12.413], [9.959, 5.845, 7.852], [2.048, 3.235, 6.71], [0.713, 8.176, 11.008], [10.395, 0.1, 8.247], [6.996, 6.912, 9.772], [1.39, 3.783, 9.237], [3.802, 5.15, 6.078], [4.575, 9.845, 10.025], [4.258, 10.368, 12.44], [8.996, 0.065, 7.385], [2.859, 9.901, 19.036], [7.082, 6.935, 11.413], [0.916, 9.347, 7.986], [1.224, 3.35, 12.586], [5.855, 2.459, 10.144], [7.629, 8.032, 18.573], [6.688, 1.162, 6.498], [3.797, 9.506, 14.939], [2.917, 7.122, 7.594], [7.952, 3.662, 10.994], [10.455, 6.896, 19.081], [3.926, 2.497, 21.321], [9.504, 5.207, 20.927], [6.72, 0.292, 25.664], [10.001, 0.845, 19.455], [9.158, 10.019, 20.84], [8.65, 6.068, 24.024], [0.038, 9.456, 18.758], [6.35, 8.248, 11.976], [9.914, 4.028, 23.282], [4.894, 8.251, 19.848], [5.046, 3.704, 19.674], [0.535, 4.981, 19.357], [6.77, 3.109, 18.596], [5.84, 8.652, 18.091], [8.087, 3.991, 20.107], [0.128, 2.417, 22.302], [5.248, 5.868, 24.533], [9.073, 7.572, 21.845], [5.536, 2.494, 22.81], [2.494, 6.156, 15.382], [3.56, 9.459, 24.492], [5.213, 6.662, 21.16], [10.264, 5.969, 22.716], [7.586, 7.646, 23.318], [2.442, 6.368, 19.366], [9.39, 4.165, 18.586], [6.6, 8.309, 21.666], [6.632, 4.869, 25.508], [8.401, 4.774, 13.529], [0.352, 7.569, 23.788], [5.48, 9.91, 24.473], [1.709, 8.24, 19.42], [3.833, 7.469, 22.368], [7.394, 2.734, 23.574], [6.281, 6.041, 22.79], [1.23, 1.652, 18.729], [4.054, 5.017, 20.909], [1.972, 2.531, 23.408], [0.873, 8.379, 21.191], [2.724, 0.603, 23.236], [6.046, 7.939, 24.644], [4.136, 2.073, 18.704], [9.168, 8.214, 19.836], [8.669, 1.028, 17.998], [6.365, 0.324, 22.856], [4.606, 4.155, 23.51], [3.772, 10.439, 21.589], [3.494, 6.6, 25.036], [2.829, 4.147, 22.324], [1.56, 4.63, 17.598], [2.782, 1.135, 19.962], [8.529, 9.325, 23.935], [9.873, 0.86, 23.379], [4.298, 4.618, 17.868], [8.885, 2.455, 25.613], [2.0, 7.971, 17.336], [1.821, 5.694, 23.001], [4.44, 1.346, 24.06], [2.993, 6.192, 17.419], [6.736, 2.211, 15.847], [8.162, 0.984, 24.494], [6.485, 5.373, 19.947], [10.199, 9.336, 22.651], [8.286, 4.111, 24.709], [1.328, 3.796, 20.947], [1.245, 0.906, 21.346], [9.304, 2.344, 20.739], [2.444, 7.727, 23.791], [1.439, 9.658, 23.54], [5.615, 9.891, 21.062], [6.775, 1.316, 17.718], [8.257, 9.511, 15.315], [6.148, 0.045, 19.296], [6.879, 10.383, 11.543], [1.881, 10.034, 16.7], [7.892, 7.255, 14.597], [7.103, 5.331, 16.724], [10.338, 6.358, 14.298], [4.618, 7.495, 14.565], [4.128, 3.933, 10.415], [4.802, 7.327, 16.94], [6.453, 2.971, 21.072], [2.984, 2.975, 16.954], [10.498, 10.195, 12.464], [6.251, 10.049, 16.738], [9.833, 3.103, 15.922]]}, "structure_after_r2SCAN": {"cell_angstrom": [10.5, 10.5, 31.0], "elements": "Si O O Si Si Si Si O O Si Si O Si O O O O O O Si O O Si O O O O Si O Si O Si O O O O O O Si O O O Si O Si O Si Si O Si O Si Si O O Si O O O O O O O Si O Si O O O O O O O O O O Hf O O O O O O Hf Hf O Hf Hf Hf Hf O Hf O O Hf Hf Hf O O O O O O Hf Hf O O O O O O O Hf O O Hf O O O O O Hf O Hf O O O O O O O Hf O Hf O Hf Hf O O O Hf O Hf Hf Pb O Pb Pb O Cs O Pb Pb O O Pb O O Cs", "tags": "111001111100101010001101100110101000101010111000011100101001101101110101111211211211111112111211211121221121112122111221211122121221121121112211111111111111111", "positions_angstrom": [[0.353, 0.792, 13.604], [6.34, 5.64, 11.919], [3.305, 8.141, 11.253], [3.596, 3.694, 6.726], [5.059, 10.08, 8.546], [6.077, 1.99, 14.275], [1.306, 5.983, 14.13], [10.116, 0.353, 14.949], [6.36, 3.206, 13.188], [1.962, 7.269, 11.387], [6.963, 6.134, 8.314], [6.933, 4.547, 8.604], [0.524, 9.812, 10.992], [4.485, 0.013, 5.336], [4.452, 1.688, 14.303], [4.47, 0.942, 7.85], [1.965, 0.798, 13.832], [0.477, 1.61, 7.993], [4.698, 9.013, 7.399], [1.615, 8.083, 7.185], [1.359, 4.374, 13.946], [10.161, 5.801, 9.453], [4.222, 6.594, 6.679], [8.553, 7.017, 11.984], [6.881, 0.648, 13.812], [10.227, 4.294, 7.336], [6.672, 10.283, 8.713], [3.453, 9.738, 11.155], [0.264, 4.42, 11.605], [5.058, 1.201, 6.333], [0.039, 2.308, 13.119], [3.952, 9.093, 5.935], [10.048, 10.387, 9.841], [4.401, 7.62, 5.399], [2.312, 8.982, 5.976], [0.42, 6.954, 7.113], [2.011, 6.8, 12.92], [8.428, 6.353, 7.611], [0.801, 4.943, 10.192], [5.656, 6.439, 7.422], [2.03, 10.405, 10.79], [4.059, 3.789, 8.274], [3.528, 0.416, 13.924], [2.037, 5.984, 10.434], [7.131, 3.221, 9.572], [4.502, 2.638, 5.882], [7.608, 0.792, 7.814], [0.862, 3.185, 7.81], [8.03, 2.126, 8.685], [8.737, 6.54, 13.552], [2.445, 2.908, 11.917], [7.236, 4.321, 12.369], [9.959, 5.845, 7.852], [2.048, 3.235, 6.71], [0.687, 8.196, 11.015], [10.395, 0.1, 8.247], [6.966, 6.98, 9.711], [1.39, 3.783, 9.237], [3.802, 5.15, 6.078], [4.562, 9.965, 10.038], [4.095, 10.378, 12.484], [8.996, 0.065, 7.385], [2.384, 10.235, 19.021], [7.019, 7.062, 11.343], [0.916, 9.347, 7.986], [1.133, 3.425, 12.593], [5.846, 2.434, 10.115], [7.218, 8.31, 18.521], [6.688, 1.162, 6.498], [3.535, 9.701, 14.988], [2.917, 7.122, 7.594], [7.888, 3.717, 10.993], [10.037, 7.184, 18.966], [3.417, 2.797, 21.266], [9.02, 5.527, 20.825], [6.18, 0.598, 25.593], [9.546, 1.124, 19.416], [8.672, 10.299, 20.772], [8.11, 6.374, 23.953], [-0.393, 9.748, 18.712], [6.312, 8.404, 11.846], [9.374, 4.334, 23.212], [4.413, 8.564, 19.753], [4.574, 3.993, 19.622], [0.065, 5.264, 19.263], [6.302, 3.372, 18.537], [5.451, 8.952, 18.045], [7.6, 4.298, 20.019], [-0.407, 2.728, 22.246], [4.707, 6.174, 24.463], [8.528, 7.867, 21.782], [4.998, 2.799, 22.742], [2.297, 6.35, 15.354], [3.02, 9.765, 24.421], [4.695, 6.961, 21.079], [9.725, 6.278, 22.654], [7.046, 7.952, 23.247], [2.016, 6.678, 19.345], [8.923, 4.452, 18.493], [6.041, 8.631, 21.624], [6.092, 5.175, 25.437], [8.28, 4.933, 13.488], [-0.188, 7.875, 23.717], [4.94, 10.216, 24.403], [1.264, 8.538, 19.383], [3.277, 7.77, 22.264], [6.854, 3.04, 23.503], [5.732, 6.352, 22.715], [0.733, 1.967, 18.662], [3.564, 5.295, 20.854], [1.432, 2.837, 23.338], [0.321, 8.647, 21.111], [2.184, 0.909, 23.166], [5.505, 8.245, 24.573], [3.618, 2.396, 18.65], [8.756, 8.476, 19.79], [8.258, 1.29, 17.921], [5.825, 0.63, 22.786], [4.066, 4.461, 23.44], [3.246, 10.756, 21.529], [2.953, 6.906, 24.965], [2.304, 4.465, 22.263], [1.156, 4.939, 17.538], [2.264, 1.486, 19.909], [7.988, 9.631, 23.864], [9.332, 1.166, 23.308], [3.909, 4.926, 17.819], [8.344, 2.761, 25.542], [1.625, 8.268, 17.299], [1.28, 6.0, 22.93], [3.9, 1.652, 23.989], [2.609, 6.485, 17.424], [6.462, 2.459, 15.776], [7.622, 1.29, 24.424], [5.994, 5.684, 19.879], [9.656, 9.647, 22.6], [7.746, 4.417, 24.638], [0.825, 4.087, 20.868], [0.708, 1.215, 21.276], [8.8, 2.643, 20.657], [1.903, 8.033, 23.721], [0.898, 9.964, 23.469], [5.076, 10.196, 20.974], [6.381, 1.581, 17.646], [8.041, 9.672, 15.379], [5.693, 0.355, 19.232], [6.926, 10.531, 11.524], [1.569, 10.344, 16.694], [7.859, 7.449, 14.534], [6.725, 5.555, 16.601], [10.269, 6.499, 14.152], [4.315, 7.692, 14.607], [4.101, 3.899, 10.422], [4.436, 7.595, 16.93], [5.967, 3.306, 21.025], [2.601, 3.311, 16.834], [10.415, 10.263, 12.413], [5.883, 10.317, 16.678], [9.523, 3.266, 15.865]]}, "run_times": ["melt and quench of 2 cells with the learned potential PET-MAD, 64 runs (159 atoms): 3,173 to 6,071 s each on 4 vCPUs (AMD EPYC).", "r²SCAN relaxation, 127 runs (159 atoms): 117 to 1,198 s each on 16 vCPUs (AMD EPYC, Intel Xeon).", "HSE06 single point, 4 runs (159 atoms): 474 to 796 s each on 16 vCPUs (AMD EPYC, Intel Xeon)."]}